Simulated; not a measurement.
{"formula": "Na2CeCdO4", "space_group": "P2/m", "property": "refractive index and optical absorption", "method": {"name": "r²SCAN by independent particles, moved to HSE06's gap, without excitons, local fields, phonons or spin–orbit coupling", "program": "dft", "known_error": "In our tests on 54 crystals with direct gaps over 1.2 eV, it missed the refractive index measured below the gap by 3% on average, while Abbe numbers were about a quarter too high, and absorption near the edge was often only half the measured."}, "notes": ["r²SCAN misplaces the f levels of Ce, so the transitions from or to them are unreliable.", "The onsets share the error of HSE06's gap. In our three tests on gaps that end in an empty f level, HSE06 without spin–orbit coupling lay 0 to 1.1 eV above the measured optical gap.", "Coordinates of k are in the reciprocal axes of the conventional cell.", "The remaining notes are on the crystal's structure and ground state.", "The gap of an oxide of Zn, Cd, In or tetravalent Sn in r²SCAN is often half the real one."], "caution": "Some of these results are doubtful; see the notes after them.", "values": {"refractive_index_at_long_wavelengths": 1.93, "electronic_permittivity": 3.72, "refractive_index_at_589_nm": 1.98, "refractive_index_at_589_nm_by_polarisation": {"at 39° from c": 1.88, "along b": 2.01, "at 20° from a": 2.05}, "birefringence_at_long_wavelengths": 0.153, "birefringence_at_589_nm": 0.173, "abbe_number": 25, "onset_of_direct_absorption_at_1_per_μm_eV": 3.96, "onset_above_band_gap_eV": 0.09, "onset_of_direct_absorption_at_10_per_μm_eV": 4.24, "direct_absorption_at_589_nm_per_μm": 0, "efficiency_of_an_ideal_solar_cell_0.5_μm_thick_by_direct_absorption_percent": 0.1}, "structure": {"cell": {"a": 5.736, "b": 3.483, "c": 5.85, "beta": 109.12}, "sites": [["Na", "1a", 0, 0, 0], ["Na", "1e", 0.5, 0.5, 0], ["Ce", "1f", 0, 0.5, 0.5], ["Cd", "1g", 0.5, 0, 0.5], ["O", "2m", 0.2229, 0, 0.7239], ["O", "2n", 0.2487, 0.5, 0.2797]], "relaxed_in": "r²SCAN", "starting_structure": "a calculated one from the Alexandria database"}, "ground_state": {"method": "r²SCAN", "program": "dft", "energy_above_hull_meV_per_atom": 21, "magnetic_order": "none"}, "notes_on_the_results": {"notes": ["Every transition is moved up by 1.57 eV, which makes the least direct gap 3.88 eV, as in HSE06. That is also its band gap, to within 0.02 eV.", "The transition across r²SCAN's least direct gap, at a point near k = (0.37, 0.09, −0.62), is forbidden or nearly so: its Kane energy 2|p|²/m is under 0.01 eV. No transition at that point up to 3.0 eV higher has a mean Kane energy of 1 eV.", "Some polarisation reaches 1 per μm at 3.94 eV, and at 4.19 eV all of them do, a spread of 0.25 eV. The first polarisation lies nearly perpendicular to the bc plane and the last at 13° from c, 74° apart.", "Up to 11 eV, the mean ε₂, smoothed by 0.1 eV, has peaks of 1.9 at 4.9 eV, 4.8 at 6.3 eV, 3.3 at 7.3 eV and 4.6 at 9.8 eV.", "Spin–orbit coupling, which is left out, narrows the band gap by 0.06 eV, and may move the onsets by as much."]}, "run_times": {"this_property": ["HSE06 single point with band energies (8 atoms, 80 k-points, bands at 6 k-points): 60 s on 16 vCPUs (AMD EPYC).", "r²SCAN single point with independent-particle optics (8 atoms, 144 k-points, 72-point k-mesh for the optics, 74 bands, k·p interpolation between the k-points): 1.9 min on 4 vCPUs (Intel Xeon).", "r²SCAN single point with independent-particle optics (8 atoms, 144 k-points, 1 k-point for the optics, 25 empty bands): 36 s on 4 vCPUs (Intel Xeon).", "Together these used 26 vCPU-minutes."]}}